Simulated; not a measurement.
{"formula": "Tl2CuHgCl6", "space_group": "C2/m", "property": "effective masses", "method": {"name": "r²SCAN+rVV10 without spin–orbit coupling or phonons, as the bare bands' conductivity masses, averaged over each edge's carriers at 300 K", "program": "The DFT code and BoltzTraP2 26.3.1"}, "notes": ["A carrier's mass is the harmonic mean over directions.", "The distance to the next band is the least at one k-point, among the states within 0.1 eV of the edge.", "The moments are held in their order, which a real crystal may have lost at 300 K. Another order, even of nearly the same energy, can halve or double a heavy mass.", "Values are capped at 50 mₑ. A heavier mass is only rough, and the interpolation's noise can make it far too light.", "The remaining notes are on the crystal's structure and ground state.", "r²SCAN binds monovalent Cu in halides too weakly against divalent Cu and the metal, by 0.3 to 0.5 eV for each Cu atom in our tests against measurement. So it makes the real CuCl, CuBr and CuI unstable, and halides with less Cu too stable.", "Without a U, the gap in r²SCAN+rVV10 of a compound with moments on an open d shell can be several times too narrow.", "r²SCAN+rVV10 can choose the wrong magnetic order, or give one to a crystal that really has none."], "caution": "Some of these results are doubtful; see the notes after them.", "structure": {"cell": {"a": 11.743, "b": 6.907, "c": 7.618, "beta": 121.73}, "sites": [["Tl", "4i", 0.2713, 0, 0.7849], ["Cu", "2a", 0, 0, 0], ["Hg", "2d", 0, 0.5, 0.5], ["Cl", "4i", 0.2663, 0, 0.3483], ["Cl", "8j", 0.044, 0.2331, 0.8309]], "relaxed_in": "r²SCAN+rVV10", "starting_structure": "a calculated one from the Alexandria database"}, "values": {"electron_mass_mₑ": 4.4, "electron_masses_by_direction_mₑ": {"along b": 1.7, "at 16° from the normal to the ab plane": 12, "at 16° from a": "over 50"}, "electron_density_of_states_mass_mₑ": 6.9, "effective_density_of_conduction_states_at_300_K_per_cm3": 4.6e+20, "distance_to_the_next_conduction_band_of_its_spin_eV": 1.84, "hole_mass_mₑ": 8.1, "hole_masses_by_direction_mₑ": {"along b": 3.6, "at 16° from c": 14, "at 16° from the normal to the bc plane": 37}, "hole_density_of_states_mass_mₑ": 10, "effective_density_of_valence_states_at_300_K_per_cm3": 8.3e+20, "distance_to_the_next_valence_band_of_its_spin_eV": 0.28}, "ground_state": {"method": "r²SCAN+rVV10", "program": "dft", "energy_above_hull_meV_per_atom": 14, "magnetic_order": "antiferromagnetic"}, "notes_on_the_results": {"notes": ["Electrons: 1.69 mₑ along b, 12.3 at 16° from the normal to the ab plane and 570 at 16° from a, with a harmonic mean of 4.45. Their density-of-states mass, with all bands and valleys, is 6.91 mₑ. At the edge's own wavevector, the next band of its spin lies 2.40 eV higher. Among the states within 0.1 eV of the edge, that vertical distance falls to about 1.84 eV.", "The gap of these bands, 1.02 eV, is well under HSE06's, 2.42, but HSE06 can overstate the gaps of such compounds, so either may be the nearer.", "The magnetic cell is twice as large as the crystal's primitive cell. That folds the bands, so the next band can be the same one, brought from another wavevector."], "on_the_method": {"known_error": "We have no test on magnets or on bands as narrow as its electrons' and holes', whose masses depend strongly on the functional, and whose real carriers often hop as small polarons."}}, "run_times": {"this_property": ["r²SCAN+rVV10 single point with band energies, 5 runs (20 atoms, 72 k-points, spin-polarised): from 16 s (bands at 2 k-points) to 3.6 min (bands at 320 k-points) on 16 vCPUs (Intel Xeon), summing to 8.4 min.", "BoltzTraP2, band interpolation and Boltzmann transport (20 atoms, 10 bands, 201 irreducible k-points): 4 s on 4 vCPUs (Intel Xeon).", "Together these used 2.2 vCPU-hours."]}}